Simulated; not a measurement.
{"formula": "Rb(N2)(N3)", "space_group": "Pmmn", "property": "refractive index and optical absorption", "method": {"name": "r²SCAN+rVV10 by independent particles, moved to HSE06's gap, without excitons, local fields, phonons or spin–orbit coupling", "program": "dft", "known_error": "In our tests on 54 crystals with direct gaps over 1.2 eV, it missed the refractive index measured below the gap by 3% on average, while Abbe numbers were about a quarter too high, and absorption near the edge was often only half the measured."}, "notes": ["Local fields would lower the index and the absorption most for light polarised perpendicular to its layers. In our tests on four layered semiconductors, that index less the one within the layers was 0.2 to 0.6 too high, so a large birefringence may be half the real one, and a small one many times too small or of the wrong sign.", "Coordinates of k are in the reciprocal axes of the conventional cell.", "The remaining notes are on the crystal's structure and ground state.", "r²SCAN makes azides too stable beside N₂. So an azide can seem stable though the real one would release energy by giving off N₂.", "The gap in r²SCAN+rVV10 is typically 20 to 30% too narrow, by our tests."], "values": {"refractive_index_at_long_wavelengths": 1.64, "electronic_permittivity": 2.7, "refractive_index_at_589_nm": 1.68, "refractive_index_at_589_nm_by_polarisation": {"along a": 1.49, "along b": 2.01, "along c": 1.48}, "birefringence_at_long_wavelengths": 0.5, "birefringence_at_589_nm": 0.532, "abbe_number": 25, "onset_of_direct_absorption_at_1_per_μm_eV": 4.49, "onset_above_band_gap_eV": 0.06, "onset_of_direct_absorption_at_10_per_μm_eV": 4.83, "direct_absorption_at_589_nm_per_μm": 0, "efficiency_of_an_ideal_solar_cell_0.5_μm_thick_by_direct_absorption_percent": 0.0}, "structure": {"origin_choice": 2, "cell": {"a": 4.479, "b": 6.219, "c": 7.998}, "sites": [["Rb", "2a", 0.25, 0.25, 0.1922], ["N", "2a", 0.25, 0.25, 0.8139], ["N", "4e", 0.25, 0.0609, 0.8144], ["N", "4e", 0.25, 0.6617, 0.4304]], "relaxed_in": "r²SCAN+rVV10", "starting_structure": "a calculated one from the Alexandria database"}, "ground_state": {"method": "r²SCAN+rVV10", "program": "dft", "energy_above_hull_meV_per_atom": 20, "magnetic_order": "none"}, "notes_on_the_results": {"notes": ["Every transition is moved up by 1.12 eV, which makes the least direct gap 4.46 eV, as in HSE06. The band gap in HSE06 is 4.43 eV, and without phonons nothing is absorbed between the two.", "The transition across r²SCAN+rVV10's least direct gap, at the zone-boundary point k = (0, 0, 0.5), is forbidden or nearly so: its Kane energy 2|p|²/m is under 0.01 eV. The first transition at that point whose mean Kane energy is 1 eV or more lies 1.65 eV higher.", "Some polarisation reaches 1 per μm at 4.46 eV, and at 4.66 eV all of them do, a spread of 0.19 eV. By axis, it is first reached at 4.49 eV along a, 4.66 eV along b and 4.46 eV along c.", "Up to 11 eV, the mean ε₂, smoothed by 0.1 eV, has peaks of 2.3 at 5.0 eV, 2.5 at 6.3 eV and 6.9 at 7.4 eV.", "The onsets share the error of HSE06's gap. In our tests on crystals other than halides to which it gave 4 to 6 eV, HSE06 missed 14 measured band gaps by 0.4 eV on average, nearly always too narrow, and 28 edges of absorption by as much, either way.", "The remaining notes are on the crystal's structure and ground state.", "The crystal's relaxation began in space group P2_1/m with 12 atoms in the primitive cell, and ended within 0.03 Å of the higher symmetry of space group Pmmn."]}, "run_times": {"this_property": ["HSE06 single point with band energies (12 atoms, 30 k-points, bands at 8 k-points): 16 s on 16 vCPUs (Intel Xeon).", "r²SCAN+rVV10 single point with independent-particle optics (12 atoms, 80 k-points, 40-point k-mesh for the optics, 79 bands, k·p interpolation between the k-points): 37 s on 4 vCPUs (Intel Xeon).", "r²SCAN+rVV10 single point with independent-particle optics (12 atoms, 80 k-points, 1 k-point for the optics, 22 empty bands): 26 s on 4 vCPUs (Intel Xeon).", "Together these used 8.5 vCPU-minutes."]}}